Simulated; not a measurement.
{"formula": "Rb2LaNb2O7", "space_group": "Cmcm", "property": "relaxed structure and formation energy", "method": {"name": "r²SCAN", "program": "dft", "known_error": "On oxides and halides in our tests, it missed measured formation enthalpies by 0.07 eV per atom and volumes by 1% on average. Its competing phases and elements may have used any of our builds. Put on one zero, their energies agreed within 0.13 meV per atom in nine of ten, but about one magnetic run in fifty ended in another state."}, "notes": ["A learned potential took the relaxation's first steps, and DFT finished it. No distortion of lower symmetry was looked for, except any that an order of spins or orbitals brings, so the crystal may be unstable against one.", "The hull is built from a list of measured and predicted phases of these elements, in the same method. Most of those were relaxed by a learned potential and then loosely by DFT, which in a few left the potential's cell as it was.", "In our tests the cohesive energies of 22 transition metals missed by 0.4 eV per atom on average, and a compound carries its elements' errors in proportion.", "The states at the Fermi level are averaged over about 0.1 eV.", "A label such as O1 counts that element's sites, in the structure's order.", "The formation energy is relative to bcc Rb, double hcp La, bcc Nb and O₂ molecules.", "Our list of phases has no other structure of this formula, so none was compared."], "values": {"formation_energy_eV_per_atom": -2.918, "energy_above_hull_meV_per_atom": 0, "cohesive_energy_eV_per_atom": 6.1, "band_gap_eV": 0.0, "states_at_fermi_level_per_eV_per_atom": 0.1, "unenhanced_sommerfeld_coefficient_mJ_per_K2_per_mol_of_atoms": 0.24, "density_g_per_cm3": 5.54, "volume_Å3_per_atom": 15.17, "magnetic_order": "none", "dimensions_of_bonding": 3, "is_polar": false, "nearest_neighbours_Å": {"Nb–O": 1.84, "La–O": 2.49, "Rb–O": 2.82}, "neighbours": {"Rb": "7 O at 2.82 to 3.05 Å [2 more O at 3.38 Å]", "La": "11 O at 2.49 to 2.86 Å [1 more O at 3.21 Å]", "Nb": "6 O at 1.84 to 2.12 Å [NbO₆ octahedron, uneven bonds, angles 81 to 100°]", "O1": "2 Nb at 2.12 Å (163° apart) and 3 La (1 at 2.49 and 2 at 2.86 Å)", "O2": "2 Nb at 2.02 Å (173° apart), 2 La at 2.79 Å and 2 Rb at 3.05 Å", "O3": "2 Nb at 2.06 Å (154° apart) and 2 La at 2.63 Å", "O4": "1 Nb at 1.84 Å and 5 Rb at 2.82 to 2.97 Å"}, "shortest_distances_of_other_pairs_Å": {"La–Nb": 3.5, "Rb–Nb": 3.55, "Rb–Rb": 3.86, "La–La": 3.94}, "lowest_mixture_of_other_formulas": [{"formula": "RbNbO3", "space_group": "P-1", "share_of_atoms": 0.347, "formation_energy_eV_per_atom": -2.728, "structure_is_from": "the Materials Project"}, {"formula": "RbLa2NbO6", "space_group": "C2/m", "share_of_atoms": 0.347, "formation_energy_eV_per_atom": -3.275, "structure_is_by_analogy": true}, {"formula": "Rb3NbO4", "space_group": "Pnma", "share_of_atoms": 0.167, "formation_energy_eV_per_atom": -2.359, "structure_is_from": "Alexandria"}, {"formula": "LaNb3O6", "space_group": "P-62m", "share_of_atoms": 0.139, "formation_energy_eV_per_atom": -2.992, "structure_is_from": "our own calculations"}], "energy_above_that_mixture_meV_per_atom": -25}, "structure": {"cell": {"a": 22.422, "b": 5.706, "c": 5.691}, "sites": [["Rb", "8g", 0.1919, 0.2347, 0.25], ["La", "4c", 0, 0.2392, 0.25], ["Nb", "8g", 0.0935, 0.7487, 0.25], ["O", "4c", 0, 0.802, 0.25], ["O", "8e", 0.0878, 0, 0], ["O", "8e", 0.4271, 0, 0], ["O", "8g", 0.1754, 0.7242, 0.25]], "relaxed_in": "r²SCAN", "before_relaxation": {"source": "a calculated one from the Materials Project", "space_group": "Cmcm", "cell": {"a": 22.702, "b": 5.774, "c": 5.772}, "sites": [["Rb", "8g", 0.1916, 0.2389, 0.25], ["La", "4c", 0, 0.2383, 0.25], ["Nb", "8g", 0.0934, 0.7492, 0.25], ["O", "4c", 0, 0.8005, 0.25], ["O", "8e", 0.0868, 0, 0], ["O", "8e", 0.4266, 0, 0], ["O", "8g", 0.1759, 0.7301, 0.25]]}}, "notes_on_the_results": {"notes": ["Through its 11 O, La shares faces with 2 La and 6 Nb, edges with 2 La and 2 Nb, and corners with 2 La. Through its 6 O, Nb shares faces with 3 La, an edge with 1 La, and corners with 5 Nb (Nb–O–Nb 154 to 173°). That count leaves out Rb.", "The relaxed crystal is itself among the listed phases, one from the Materials Project, and the Materials Project or the COD lists a sample in its space group.", "No lower state came from starting with parallel or opposed spins.", "Its Fermi level lies about 1.3 eV above a gap of about 2.6 eV, with 2 electrons between them for every 24 atoms."]}, "run_times": {"relaxation_and_ground_state": ["r²SCAN single point, 7 runs (24 atoms): from 10 s (48 k-points, light settings) to 63 s (48 k-points, spin-polarised, light settings) on 4 vCPUs (AMD EPYC), summing to 3.5 min.", "r²SCAN single point, 4 runs: from 12 s (24 atoms, 48 k-points, spin-polarised, light settings) to 18 s (24 atoms, 280 k-points) on 16 vCPUs (AMD EPYC), summing to 60 s.", "r²SCAN relaxation (24 atoms, 100 k-points, 6 steps): 19 s on 16 vCPUs (AMD EPYC).", "r²SCAN single point with band energies (24 atoms, 128 k-points, bands at 134 k-points): 21 s on 16 vCPUs (AMD EPYC).", "Together these used 40 vCPU-minutes."]}}